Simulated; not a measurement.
{"formula": "C10H7Cu3I2N2S", "space_group": "C2/m", "property": "electric field gradients and quadrupole couplings", "method": {"name": "r²SCAN+rVV10", "program": "dft", "known_error": "In our tests on 74 crystals, 83 quadrupole couplings of various elements lay typically 10% from the measured ones, and within 25% four times in five, though small ones can be far off."}, "notes": ["The gradients are for atoms at rest. Vzz is the tensor's principal value of largest size. A coupling is the size of eQVzz/h, for the isotope's tabulated quadrupole moment Q (Stone, IAEA, INDC(NDS)-0833, 2021). A site's number counts its element's sites in the structure's order.", "Spin–orbit coupling is left out, which can move the gradients at and beside I. In our tests it moved some heavy elements' by next to nothing, and Bi's in Bi₂Se₃ by over half.", "Our tests had no ²H, and no ¹⁴N in a molecule. Where water or a CH₃, NH₃ or NH₄ group turns, a measured coupling is an average, and can be far smaller.", "The remaining notes are on the crystal's structure and ground state.", "r²SCAN binds monovalent Cu in halides too weakly against divalent Cu and the metal, by 0.3 to 0.5 eV for each Cu atom in our tests against measurement. So it makes the real CuCl, CuBr and CuI unstable, and halides with less Cu too stable.", "r²SCAN+rVV10 puts Cu's and Ag's filled d levels too high, so such a compound's gap is typically 0.6 to 1.1 eV too narrow, and can close."], "caution": "Some of these results are doubtful; see the notes after them.", "values": {"sites": {"Cu1": {"Vzz_1e21_V_per_m2": 3.3, "asymmetry": 0.79, "Vzz_axis": "towards a neighbouring S", "isotope": "63Cu", "quadrupole_coupling_size_MHz": 17.6, "highest_NQR_line_MHz": 9.64}, "Cu2": {"Vzz_1e21_V_per_m2": -8.61, "asymmetry": 0.44, "Vzz_axis": "towards a neighbouring N", "isotope": "63Cu", "quadrupole_coupling_size_MHz": 45.8, "highest_NQR_line_MHz": 23.6}, "C1": {"Vzz_1e21_V_per_m2": 1.15, "asymmetry": 0.36}, "C2": {"Vzz_1e21_V_per_m2": 2.32, "asymmetry": 0.16}, "C3": {"Vzz_1e21_V_per_m2": 2.27, "asymmetry": 0.72}, "C4": {"Vzz_1e21_V_per_m2": 3.23, "asymmetry": 0.06}, "C5": {"Vzz_1e21_V_per_m2": 3.25, "asymmetry": 0.06}, "C6": {"Vzz_1e21_V_per_m2": 2.83, "asymmetry": 0.18}, "C7": {"Vzz_1e21_V_per_m2": 3.47, "asymmetry": 0.83}, "N": {"Vzz_1e21_V_per_m2": -5.48, "asymmetry": 0.24, "isotope": "14N", "quadrupole_coupling_size_MHz": 2.71, "highest_NQR_line_MHz": 2.19}, "H1": {"Vzz_1e21_V_per_m2": 2.86, "asymmetry": 0.05, "isotope": "2H", "quadrupole_coupling_size_MHz": 0.197, "highest_NQR_line_MHz": 0.151}, "H2": {"Vzz_1e21_V_per_m2": 2.83, "asymmetry": 0.05, "isotope": "2H", "quadrupole_coupling_size_MHz": 0.196, "highest_NQR_line_MHz": 0.149}, "H3": {"Vzz_1e21_V_per_m2": 2.87, "asymmetry": 0.08, "isotope": "2H", "quadrupole_coupling_size_MHz": 0.198, "highest_NQR_line_MHz": 0.153}, "H4": {"Vzz_1e21_V_per_m2": 2.74, "asymmetry": 0.09, "isotope": "2H", "quadrupole_coupling_size_MHz": 0.189, "highest_NQR_line_MHz": 0.146}, "S": {"Vzz_1e21_V_per_m2": 16.7, "asymmetry": 0.02, "isotope": "33S", "quadrupole_coupling_size_MHz": 28.0, "highest_NQR_line_MHz": 14.0}, "I1": {"Vzz_1e21_V_per_m2": -37.0, "asymmetry": 0.07, "isotope": "127I", "quadrupole_coupling_size_MHz": 615, "highest_NQR_line_MHz": 184}, "I2": {"Vzz_1e21_V_per_m2": 28.2, "asymmetry": 0.11, "isotope": "127I", "quadrupole_coupling_size_MHz": 469, "highest_NQR_line_MHz": 140}}}, "structure": {"cell": {"a": 12.186, "b": 9.371, "c": 11.899, "beta": 106.03}, "sites": [["Cu", "4i", 0.044, 0, 0.9129], ["Cu", "8j", 0.1852, 0.1977, 0.9002], ["C", "4i", 0.2983, 0, 0.1282], ["C", "4i", 0.3387, 0, 0.366], ["C", "4i", 0.3579, 0, 0.4935], ["C", "4i", 0.3973, 0, 0.7376], ["C", "8j", 0.1122, 0.3719, 0.3232], ["C", "8j", 0.1315, 0.3716, 0.4437], ["C", "8j", 0.1691, 0.3747, 0.6989], ["N", "8j", 0.1887, 0.3736, 0.8152], ["H", "4i", 0.4132, 0, 0.8318], ["H", "8j", 0.1024, 0.2713, 0.2765], ["H", "8j", 0.1366, 0.2695, 0.4876], ["H", "8j", 0.1584, 0.2701, 0.6586], ["S", "4i", 0.2686, 0, 0.9773], ["I", "4g", 0, 0.2387, 0], ["I", "4i", 0.0434, 0, 0.6973]], "relaxed_in": "r²SCAN+rVV10", "starting_structure": "a measured one from the Crystallography Open Database"}, "ground_state": {"method": "r²SCAN+rVV10", "program": "dft", "energy_above_hull_meV_per_atom": 227, "magnetic_order": "none"}, "notes_on_the_results": {"notes": ["By Löwdin's projections, Cu1's d orbitals hold 9.86 electrons, and dxy + dx²−y² − (dxz + dyz)/2 − dz² is −0.02, with z along the axis of Vzz; Cu2's d orbitals hold 9.78 electrons, and dxy + dx²−y² − (dxz + dyz)/2 − dz² is +0.12, with z along the axis of Vzz. These counts move charge from anions to cations, so they compare only between sites with like neighbours, and to about 0.03 electron. A positive imbalance makes Vzz more positive, but uneven p orbitals, which aren't counted, often outweigh it.", "Where the asymmetry is near 1, Vzz's sign and axis say little."]}, "run_times": {"this_property": ["r²SCAN+rVV10 single point with electric field gradients (50 atoms, 64 k-points): 30 s on 16 vCPUs (AMD EPYC).", "r²SCAN+rVV10 single point (50 atoms, 64 k-points): 44 s on 16 vCPUs (AMD EPYC).", "Together these used 20 vCPU-minutes."]}}